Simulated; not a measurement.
{"formula": "La2MgS4", "space_group": "Pnma", "property": "lattice thermal conductivity", "of": {"temperature_K": 600}, "method": {"name": "the phonons' Boltzmann equation with three-phonon, four-phonon and isotope scattering, and wave-like tunnelling between branches, on forces from r²SCAN+rVV10", "program": "The DFT code, phono3py 4.13 and FourPhonon 1.3, with our own scripts for the force constants", "known_error": "In our test of r²SCAN near 300 K on 7 crystals with such strongly damped phonons, it was typically a factor of 1.4 from the measured value, and mostly too low."}, "notes": ["The crystal is taken as perfectly ordered, and any mixing of its elements on one kind of site, as in a solid solution, would usually lower the conductivity, and greatly if their masses differ widely.", "The conductivity is a mean over directions, for the perfect lattice as it is at 0 K, whether or not that survives to this temperature.", "The force constants were fitted to the forces in 50 randomly displaced supercells, with Born charges found by perturbation theory with r²SCAN.", "The strongest bonds set the cubic forces' share, which says little of a loosely held atom.", "The carriers' medians are weighted by the heat that each mode carries, and that of the free path needn't be the product of the other two. These medians follow whichever modes still carry the heat, so more scattering can raise them.", "Branches are counted from the lowest at each wavevector.", "The phonons' mesh has 189 wavevectors, and a listed mode's share of the heat is that of all its equivalent wavevectors together. The modes nearest Γ also stand for the longer waves that the mesh misses, so their shares, and those of the lowest frequencies, depend on the mesh.", "Tunnelling between branches is in the conductivity, and is left out of the shares of the heat and of the medians.", "An element's sites are numbered in the order in which the structure lists them.", "Wavevectors q are in the reciprocal axes of the conventional cell.", "The remaining notes are on the crystal's structure and ground state.", "The gap in r²SCAN+rVV10 is typically 20 to 30% too narrow, by our tests."], "caution": "Some of these results are doubtful; see the notes after them.", "values": {"conductivity_W_per_m_K": 1.3, "conductivity_by_axis_W_per_m_K": {"a": 0.95, "b": 1.6, "c": 1.4}, "isotopically_pure_conductivity_W_per_m_K": 1.3, "conductivity_in_100_nm_grains_W_per_m_K": 1.0, "conductivity_by_axis_within_one_100_nm_grain_W_per_m_K": {"a": 0.75, "b": 1.3, "c": 0.99}, "frequency_below_which_heat_is_carried_in_100_nm_grains_cm-1": {"50%": 40, "90%": 120}, "percent_of_heat_by_the_lowest_three_branches_in_100_nm_grains": 46, "lattice_thermal_diffusivity_mm2_per_s": 0.9, "isochoric_heat_capacity_MJ_per_m3_K": 1.45, "heat_carriers": {"median_free_path_nm": 20, "median_speed_km_per_s": 2.0, "median_lifetime_ps": 9.7, "percent_of_heat_capacity_that_carries_half_the_heat": 0.66}, "frequency_below_which_heat_is_carried_cm-1": {"50%": 33, "90%": 103}, "percent_of_heat_by_frequency_cm-1": {"0 to 20": 22, "20 to 40": 41, "40 to 60": 14, "60 to 80": 7, "80 to 100": 5, "100 to 120": 3, "120 to 140": 1, "140 to 160": 1, "over 160": 5}, "percent_of_heat_by_branch": {"1": 19, "2": 29, "3": 7, "4": 12, "5": 2, "6": 4, "7 to 84": 28}, "modes_that_carry_the_most_heat": [{"branch": 4, "at": "q = (0, 0, 1/9)", "equivalent_wavevectors": 2, "frequency_cm-1": 28, "speed_km_per_s": 5.0, "lifetime_ps": 29, "percent_of_heat": 5.7}, {"branch": 3, "at": "q = (0, 1/7, 0)", "equivalent_wavevectors": 2, "frequency_cm-1": 28, "speed_km_per_s": 4.8, "lifetime_ps": 18, "percent_of_heat": 3.5}, {"branch": 2, "at": "q = (0, 0, 1/9)", "equivalent_wavevectors": 2, "frequency_cm-1": 13, "speed_km_per_s": 2.3, "lifetime_ps": 82, "percent_of_heat": 3.4}, {"branch": 2, "at": "q = (0, 1/7, 0)", "equivalent_wavevectors": 2, "frequency_cm-1": 14, "speed_km_per_s": 2.3, "lifetime_ps": 73, "percent_of_heat": 3.3}, {"branch": 2, "at": "q = (1/3, 1/7, 1/9)", "equivalent_wavevectors": 8, "frequency_cm-1": 26, "speed_km_per_s": 2.1, "lifetime_ps": 24, "percent_of_heat": 3.3}, {"branch": 2, "at": "q = (0, 1/7, 1/9)", "equivalent_wavevectors": 4, "frequency_cm-1": 20, "speed_km_per_s": 2.4, "lifetime_ps": 38, "percent_of_heat": 3.1}, {"branch": 2, "at": "q = (1/3, 0, 0)", "equivalent_wavevectors": 2, "frequency_cm-1": 18, "speed_km_per_s": 2.1, "lifetime_ps": 52, "percent_of_heat": 3.0}, {"branch": 1, "at": "q = (0, 1/7, 1/9)", "equivalent_wavevectors": 4, "frequency_cm-1": 18, "speed_km_per_s": 2.2, "lifetime_ps": 37, "percent_of_heat": 2.5}], "heat_capacity_weighted_anharmonic_linewidth_percent_of_frequency": 4.3, "cubic_forces_at_classical_thermal_displacements_percent_of_harmonic": 28, "four_phonon_percent_of_heat_carrying_phonons_scattering": 13, "tunnelling_percent_of_conductivity": 18}, "structure": {"cell": {"a": 14.031, "b": 8.392, "c": 6.666}, "sites": [["La", "4a", 0, 0, 0], ["La", "4c", 0.2261, 0.25, 0.4835], ["Mg", "4c", 0.4014, 0.25, 0.9177], ["S", "4c", 0.062, 0.25, 0.7369], ["S", "4c", 0.4094, 0.25, 0.277], ["S", "8d", 0.1714, 0.5226, 0.2419]], "relaxed_in": "r²SCAN+rVV10", "starting_structure": "a calculated one from the Materials Project"}, "ground_state": {"method": "r²SCAN+rVV10", "program": "dft", "energy_above_hull_meV_per_atom": 102, "magnetic_order": "none"}, "notes_on_the_results": {"notes": ["The conductivity would be 14% higher without four-phonon scattering, and 1% lower in the relaxation-time approximation.", "Our own correction for the longest sound waves, which phono3py's mesh samples poorly, gives 13% of the conductivity.", "The grains' walls are taken to scatter every phonon. The conductivity in grains includes 0.24 W/(m K) of tunnelling, which was calculated again with the walls' scattering added to the modes' widths. The values by axis within one grain include tunnelling.", "Tunnelling isn't calculated again for the mean values without four-phonon scattering and with one isotope of each element, but is held at 0.24 W/(m K).", "By the fitted force constants, the lowest optical mode at Γ is 27 cm⁻¹, with 79% of its kinetic energy on La (71% on La1) and 21% on S (13% on S1); and the lowest mode of the waves that double the cell, at q = (1/2, 0, 0), is 26 cm⁻¹, with 68% of its kinetic energy on La (38% on La1 and 31% on La2) and 27% on S (12% on S3). Under 40 cm⁻¹ the fit can be off by tens of cm⁻¹, and can hide a weak instability. A mode can be low because its atoms are heavy, so these shares needn't show which atom is held most loosely.", "At 600 K its phonons are strongly damped. Heat then also shifts their frequencies, which is left out, and can change the value by a third or more.", "A separate calculation of its harmonic spectrum, by frozen waves, found no imaginary mode at its own wavevectors.", "The remaining notes are on the crystal's structure and ground state.", "Another structure of this formula, one from the Materials Project in space group Pca2_1, lies 22 meV per atom below the crystal."]}, "run_times": {"this_property": ["Drawing of randomly displaced supercells: 1 s on 4 vCPUs (AMD EPYC).", "r²SCAN+rVV10 single point, 54 runs: from 16 s (140 atoms, 1 k-point) to 2.5 min (140 atoms, 2×2×2 k-mesh) on 16 vCPUs (Intel Xeon), summing to 38 min.", "r²SCAN DFPT permittivity and Born charges with their ground state (28 atoms, 18 k-points, further k-points of its own for the field's response): 33 s on 16 vCPUs (Intel Xeon).", "phono3py and FourPhonon, phonon Boltzmann transport with three-phonon scattering and randomly sampled four-phonon processes, after a fit of force constants to given forces (28 atoms, 189 three-phonon q-points): 4.0 min on 16 vCPUs (AMD EPYC).", "Together these used 11 vCPU-hours."]}}